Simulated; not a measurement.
{"formula": "CdZn7Se8", "space_group": "F-43m", "property": "infrared spectrum", "method": {"name": "r²SCAN, from the harmonic vibrations at Γ and the Born charges", "program": "dft", "known_error": "In our tests of r²SCAN on 200 measured infrared and Raman lines of 41 crystals, half of the frequencies were within 1.6% and nine in ten within 7%, soft ones worst, but no intensity was compared with a measurement."}, "notes": ["By symmetry, the optical modes are 3A1 + 3E, seen in Raman spectra alone; 8T2, seen in both Raman and infrared spectra; and 4T1, seen in neither.", "Only a few kinds of bond are examined in naming a mode's motion, so it may also stretch others.", "The lines are at their harmonic, transverse frequencies. Stability away from Γ wasn't calculated. Intensities are areas, averaged over directions and for a mole of the formula as it's written. A relative one has the largest as 100, and is null where symmetry forbids the line. Only the main shares of the kinetic energy are given.", "The remaining notes are on the crystal's structure and ground state.", "The gap in r²SCAN is typically 20 to 30% too narrow, by our tests."], "values": {"infrared_active_lines": 8, "strongest_line_cm-1": 198, "its_intensity_km_per_mol": 1149, "total_intensity_km_per_mol": 2769, "highest_polar_longitudinal_frequency_cm-1": 243, "lines": [{"frequency_cm-1": 45, "symmetry": "T2", "relative_intensity": 0, "raman_active": true, "kinetic_energy": "Cd 42%, Se 38%, Zn 20%"}, {"frequency_cm-1": 53, "symmetry": "E", "relative_intensity": null, "raman_active": true, "kinetic_energy": "Zn 51%, Se 49%"}, {"frequency_cm-1": 54, "symmetry": "T1", "relative_intensity": null, "raman_active": false, "kinetic_energy": "Zn 52%, Se 48%"}, {"frequency_cm-1": 67, "symmetry": "T2", "relative_intensity": 0, "raman_active": true, "kinetic_energy": "Zn 57%, Se 39%"}, {"frequency_cm-1": 71, "symmetry": "T1", "relative_intensity": null, "raman_active": false, "kinetic_energy": "Zn 64%, Se 36%"}, {"frequency_cm-1": 164, "symmetry": "T2", "relative_intensity": 0, "raman_active": true, "kinetic_energy": "Zn 54%, Se 32%"}, {"frequency_cm-1": 172, "symmetry": "A1", "relative_intensity": null, "raman_active": true, "kinetic_energy": "Zn 61%, Se 39%"}, {"frequency_cm-1": 189, "symmetry": "E", "relative_intensity": null, "raman_active": true, "kinetic_energy": "Se 95%"}, {"frequency_cm-1": 190, "symmetry": "T2", "relative_intensity": 23, "raman_active": true, "kinetic_energy": "Zn 67%, Cd 18%, Se 16%"}, {"frequency_cm-1": 192, "symmetry": "A1", "relative_intensity": null, "raman_active": true, "kinetic_energy": "Se 94%"}, {"frequency_cm-1": 194, "symmetry": "T2", "relative_intensity": 79, "raman_active": true, "kinetic_energy": "Se 53%, Zn 47%", "motion": "stretches Zn–Se"}, {"frequency_cm-1": 196, "symmetry": "T1", "relative_intensity": null, "raman_active": false, "kinetic_energy": "Se 57%, Zn 43%", "motion": "stretches Zn–Se"}, {"frequency_cm-1": 198, "symmetry": "T2", "relative_intensity": 100, "raman_active": true, "kinetic_energy": "Se 51%, Zn 46%", "motion": "stretches Zn–Se"}, {"frequency_cm-1": 204, "symmetry": "T2", "relative_intensity": 16, "raman_active": true, "kinetic_energy": "Se 53%, Zn 44%", "motion": "stretches Zn–Se"}, {"frequency_cm-1": 206, "symmetry": "T1", "relative_intensity": null, "raman_active": false, "kinetic_energy": "Se 59%, Zn 41%", "motion": "stretches Zn–Se"}, {"frequency_cm-1": 207, "symmetry": "E", "relative_intensity": null, "raman_active": true, "kinetic_energy": "Se 56%, Zn 44%", "motion": "stretches Zn–Se"}, {"frequency_cm-1": 214, "symmetry": "T2", "relative_intensity": 22, "raman_active": true, "kinetic_energy": "Se 66%, Zn 27%", "motion": "stretches Zn–Se"}, {"frequency_cm-1": 214, "symmetry": "A1", "relative_intensity": null, "raman_active": true, "kinetic_energy": "Se 67%, Zn 33%"}]}, "structure": {"cell": {"a": 11.452}, "sites": [["Cd", "4a", 0, 0, 0], ["Zn", "4b", 0.5, 0.5, 0.5], ["Zn", "24g", 0.0007, 0.25, 0.25], ["Se", "16e", 0.3749, 0.3749, 0.3749], ["Se", "16e", 0.8692, 0.8692, 0.8692]], "relaxed_in": "r²SCAN", "starting_structure": "an ordered model of a disordered alloy, made by putting other elements into a structure from the Materials Project or the Crystallography Open Database and relaxing it with the learned potential PET-OMat"}, "ground_state": {"method": "r²SCAN", "program": "dft", "energy_above_hull_meV_per_atom": 12, "magnetic_order": "none"}, "notes_on_the_results": {"notes": ["The Born charges, as means over directions and each element's atoms, are 2.13 for Cd, 2.08 for Zn and −2.09 for Se. A flat surface's strongest phonon polariton, at which the permittivity is −1, lies at 237 cm⁻¹."]}, "run_times": {"this_property": ["r²SCAN DFPT Γ-point phonons, permittivity and Born charges with their ground state (16 atoms, 4×4×4 k-mesh, further k-points of its own for the field's response): 78 s on 16 vCPUs (AMD EPYC)."]}}